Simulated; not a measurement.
{"material": "amorphous SiO₂/largely crystalline HfO₂ with an oxide layer of 50% In and 50% Sc", "family": "dipole layers between amorphous silica and largely crystalline hafnia", "design": {"dopant": "In", "codopant": "Sc", "share": 50}, "added_cations_1e14_per_cm2": {"In": 3.63, "Sc": 3.63}, "method": "Learned potentials made this structure. NEP89 quenched the two films, and PET-MAD relaxed them, and then, with every mass set to 25 u, melted the middle of the stack at 5000 K, held it at 3200 K for 4.5 ps, cooled it to 1400 K in 9 ps and then to 100 K, and relaxed it. r²SCAN at 500 eV (PAW, Γ point, dipole correction) then relaxed it for up to 12 steps, towards 0.12 eV/Å. Atoms tagged 0 stayed where the potentials put them, and those tagged 2 moved as one body. The undoped stacks' and crystalline oxides' values were calculated beforehand in the DFT code, with the same PAW files. A threshold shift is the vacuum step of a blank, which is the same stack with a layer of HfO₂, less this stack's.", "check_against_measurements": "This method missed its check: for six elements, differences between mean shifts were 0.32 V off, where 0.25 was allowed and predicting no change gives 0.44. That supports a large change's direction, and not its size. The other quantities are unchecked. No measured shift was compared for In. Measured with Sc alone, in other stacks: −0.05 V for a whole film of its oxide, with fixed charge taken out (Adachi et al., ECS Transactions 11(4), 157, 2007).", "limits": "There is no silicon channel, gate metal or fixed charge, and the layer was put at the interface by hand. The potentials have no explicit long-range electrostatics. PET-MAD's energies favour large dipoles more than r²SCAN's do, so it probably exaggerates differences between layers. The slab's free faces can set its gap. The melt's height is fixed by an assumed volume for each oxide, which the added thickness mostly repeats.", "note": "This is one small glass. Its step scatters from glass to glass by 0.6 to 1.2 V, depending on the layer, so only the mean of many is a prediction. A state's shares are as the DFT code divides it among the atoms, and another division would give other shares.", "zero_of_the_shifts": "The blank only adds HfO₂ to HfO₂, which should shift nothing, yet its vacuum step lies 0.26 ± 0.05 V from that of the stack with no layer, for an unknown cause. So the zero of these shifts is unsure by about that much, and those from the blank were mostly more negative than the measured ones. This layer's mean shift is negative from the blank and positive from the stack with no layer, so the calculation doesn't show which way it moves a threshold.", "threshold_shift_of_all_cells_V": {"mean": -0.08, "standard_error": 0.066, "cells": 127, "mean_from_the_stack_with_no_layer": 0.192}, "r2SCAN": {"vacuum_step_hafnia_less_silica_eV": -1.833, "slab_gap_eV": 3.716, "highest_filled_state_shares": {"O": 0.95, "Si": 0.01, "Hf": 0.03, "In": 0.0, "Sc": 0.01}, "lowest_empty_state_shares": {"O": 0.54, "Si": 0.04, "Hf": 0.06, "In": 0.34, "Sc": 0.02}, "threshold_shift_V": -0.091, "largest_force_left_eV_per_angstrom": 0.248, "dopants": {"In": {"effective_coordination_number": 4.95, "oxygen_bond_angstrom": 2.149, "share_of_its_oxygens_on_Si": 0.39, "share_of_its_oxygens_on_Hf": 0.67}, "Sc": {"effective_coordination_number": 4.81, "oxygen_bond_angstrom": 2.093, "share_of_its_oxygens_on_Si": 0.37, "share_of_its_oxygens_on_Hf": 0.63}}, "Si_O_Si_bridges": 41, "oxygens_on_one_Si": 14, "O_O_bonds": 0}, "structure_from_the_learned_potentials": {"cell_angstrom": [10.5, 10.5, 29.0], "elements": "O O O O O Si O Si O O O O Si O Si O Si O Si O O O O Si O Si Si Si O Si O O O Si O Si Si O Si Si O O Si O O Si O Si O O O O O O O Si Si O O O O Si O O O O O O Si O O Si O O O O Hf O Hf Hf Hf Hf O O O O O O O Hf O O O O O O Hf O Hf Hf O O O O O O Hf O O O O Hf O Hf O O O Hf O Hf O O O O Hf O O O O O Hf Hf Hf O O Hf Hf O O Hf O Hf Hf Hf O O In O O O In In O Sc O Sc O O Sc Sc In O O O", "tags": "11101000101010011001111111101001000111111101001000110011101000000100001011211122222121222121112122121111212211212121222222112212221211111211211211111111111111111111", "positions_angstrom": [[3.413, 2.163, 9.691], [2.43, 7.744, 10.021], [4.994, 3.87, 12.124], [7.817, 4.798, 8.088], [7.918, 9.309, 14.164], [1.522, 1.25, 6.337], [5.402, 3.393, 7.831], [4.64, 0.647, 6.468], [5.312, 0.796, 10.584], [2.52, 8.545, 5.517], [4.21, 4.774, 9.829], [1.077, 5.396, 6.817], [4.227, 0.782, 9.442], [9.558, 6.74, 8.049], [8.636, 4.002, 6.931], [9.588, 1.171, 9.762], [2.248, 7.138, 11.528], [3.071, 0.876, 6.223], [10.462, 2.067, 8.69], [10.429, 5.774, 14.867], [0.98, 6.183, 11.648], [5.618, 10.363, 12.97], [2.311, 8.306, 12.66], [7.324, 7.678, 11.227], [6.416, 6.468, 15.799], [0.124, 7.367, 15.115], [2.643, 8.651, 14.213], [1.106, 8.886, 6.234], [4.45, 2.613, 14.48], [4.436, 5.568, 5.836], [0.708, 10.421, 5.774], [1.952, 1.227, 11.724], [4.964, 9.688, 5.834], [10.241, 6.297, 6.629], [1.336, 2.779, 5.731], [6.286, 10.465, 11.543], [3.833, 4.696, 11.372], [9.865, 2.543, 12.073], [2.181, 2.398, 10.693], [9.238, 1.208, 11.411], [3.591, 6.206, 11.891], [9.449, 4.948, 10.065], [2.011, 4.146, 6.364], [7.613, 6.787, 9.896], [1.316, 8.785, 7.861], [4.153, 4.334, 8.315], [10.307, 8.318, 13.843], [5.995, 3.208, 6.306], [0.04, 7.7, 5.851], [4.352, 5.691, 7.456], [6.575, 6.91, 12.453], [1.08, 2.756, 14.792], [7.597, 3.036, 6.2], [9.241, 5.176, 5.962], [3.077, 10.155, 9.474], [9.112, 9.11, 13.124], [5.294, 3.791, 13.717], [9.753, 3.099, 7.672], [7.685, 0.819, 11.534], [5.626, 4.54, 5.441], [3.855, 8.33, 7.756], [4.02, 8.399, 6.126], [4.667, 7.1, 5.39], [5.421, 1.825, 5.702], [1.115, 1.322, 7.882], [2.423, 3.828, 11.509], [2.792, 3.655, 7.717], [5.012, 0.698, 8.052], [2.661, 8.774, 8.778], [3.067, 4.83, 5.322], [2.553, 10.31, 14.397], [8.626, 5.834, 9.017], [4.385, 5.456, 17.941], [5.773, 5.592, 20.042], [2.27, 2.021, 23.677], [0.817, 2.911, 17.758], [4.208, 9.49, 19.538], [9.084, 3.451, 16.422], [7.52, 8.418, 23.25], [2.268, 5.832, 22.155], [0.52, 8.419, 23.253], [0.52, 3.168, 23.252], [7.52, 6.945, 21.862], [0.551, 0.434, 18.102], [0.519, 9.67, 21.668], [0.183, 5.445, 17.865], [0.52, 1.697, 21.862], [5.771, 7.273, 23.676], [0.52, 4.42, 21.67], [7.525, 9.681, 19.487], [9.268, 9.712, 23.624], [7.65, 5.664, 18.023], [2.287, 5.486, 19.84], [6.457, 9.002, 10.84], [9.269, 2.021, 23.676], [9.137, 3.127, 19.27], [4.02, 8.418, 23.253], [7.519, 1.695, 21.862], [5.652, 1.604, 17.912], [5.769, 5.832, 22.154], [4.475, 5.13, 14.327], [2.229, 2.925, 19.942], [5.912, 8.369, 19.749], [9.707, 7.757, 16.382], [2.269, 7.271, 23.678], [9.256, 0.341, 20.047], [5.768, 0.582, 22.152], [9.269, 7.271, 23.678], [7.494, 8.522, 17.73], [5.748, 0.391, 19.908], [4.017, 4.418, 21.671], [0.344, 9.569, 19.596], [7.519, 9.669, 21.666], [0.503, 4.191, 15.998], [4.018, 9.668, 21.669], [5.878, 0.399, 16.158], [2.267, 9.713, 23.626], [2.269, 0.583, 22.153], [0.52, 6.946, 21.863], [9.27, 0.583, 22.151], [5.769, 2.022, 23.677], [5.769, 4.464, 23.628], [7.578, 0.819, 18.084], [9.324, 5.595, 20.052], [7.519, 3.167, 23.253], [4.02, 1.696, 21.863], [6.099, 3.304, 16.754], [4.019, 6.944, 21.866], [7.517, 4.419, 21.669], [2.266, 4.463, 23.629], [7.532, 4.348, 19.591], [9.27, 5.832, 22.154], [9.333, 7.013, 18.233], [9.225, 0.591, 16.032], [5.9, 3.084, 19.442], [2.253, 1.551, 18.522], [4.09, 4.221, 19.543], [9.269, 4.461, 23.626], [0.85, 7.908, 18.611], [9.443, 1.723, 17.597], [5.77, 9.713, 23.626], [0.462, 4.221, 19.491], [5.529, 6.852, 14.136], [4.02, 3.167, 23.254], [8.731, 8.292, 11.782], [2.271, 0.009, 20.007], [0.992, 1.217, 13.531], [3.77, 2.839, 17.883], [9.134, 8.364, 19.707], [3.885, 7.999, 18.248], [2.349, 6.6, 17.912], [4.615, 0.502, 14.557], [6.811, 4.051, 14.124], [7.412, 4.54, 15.995], [4.203, 8.286, 14.533], [5.827, 6.983, 18.255], [2.288, 5.098, 16.377], [3.938, 0.391, 18.075], [7.726, 9.879, 16.089], [0.169, 4.414, 11.364], [4.119, 4.158, 16.254], [1.73, 7.808, 15.298], [9.889, 0.034, 12.522], [0.881, 2.939, 9.812]]}, "structure_after_r2SCAN": {"cell_angstrom": [10.5, 10.5, 29.0], "elements": "O O O O O Si O Si O O O O Si O Si O Si O Si O O O O Si O Si Si Si O Si O O O Si O Si Si O Si Si O O Si O O Si O Si O O O O O O O Si Si O O O O Si O O O O O O Si O O Si O O O O Hf O Hf Hf Hf Hf O O O O O O O Hf O O O O O O Hf O Hf Hf O O O O O O Hf O O O O Hf O Hf O O O Hf O Hf O O O O Hf O O O O O Hf Hf Hf O O Hf Hf O O Hf O Hf Hf Hf O O In O O O In In O Sc O Sc O O Sc Sc In O O O", "tags": "11101000101010011001111111101001000111111101001000110011101000000100001011211122222121222121112122121111212211212121222222112212221211111211211211111111111111111111", "positions_angstrom": [[3.368, 2.171, 9.702], [2.48, 7.736, 10.008], [5.265, 4.011, 11.907], [7.817, 4.798, 8.088], [8.047, 9.039, 13.927], [1.522, 1.25, 6.337], [5.402, 3.393, 7.831], [4.64, 0.647, 6.468], [5.208, 0.801, 10.623], [2.52, 8.545, 5.517], [4.157, 4.824, 9.793], [1.077, 5.396, 6.817], [4.18, 0.802, 9.422], [9.558, 6.74, 8.049], [8.636, 4.002, 6.931], [9.562, 1.211, 9.744], [2.374, 7.171, 11.534], [3.071, 0.876, 6.223], [10.462, 2.067, 8.69], [10.752, 5.999, 14.641], [1.067, 6.26, 11.71], [5.82, 10.245, 12.888], [2.62, 8.412, 12.58], [7.466, 7.796, 10.974], [7.033, 6.697, 15.612], [0.47, 7.592, 14.862], [3.034, 8.843, 14.088], [1.106, 8.886, 6.234], [5.081, 2.958, 14.266], [4.436, 5.568, 5.836], [0.708, 10.421, 5.774], [1.844, 1.25, 11.769], [4.964, 9.688, 5.834], [10.241, 6.297, 6.629], [1.336, 2.779, 5.731], [6.37, 10.561, 11.425], [3.917, 4.712, 11.353], [9.865, 2.635, 12.073], [2.161, 2.405, 10.745], [9.209, 1.341, 11.372], [3.656, 6.197, 11.882], [9.421, 5.036, 10.147], [2.011, 4.146, 6.364], [7.566, 6.869, 9.677], [1.316, 8.785, 7.861], [4.153, 4.334, 8.315], [10.578, 8.502, 13.588], [5.995, 3.208, 6.306], [0.04, 7.7, 5.851], [4.352, 5.691, 7.456], [6.734, 7.054, 12.193], [1.633, 2.995, 14.387], [7.597, 3.036, 6.2], [9.241, 5.176, 5.962], [3.036, 10.177, 9.447], [9.273, 9.067, 12.841], [5.912, 4.121, 13.386], [9.753, 3.099, 7.672], [7.616, 1.107, 11.471], [5.626, 4.54, 5.441], [3.855, 8.33, 7.756], [4.02, 8.399, 6.126], [4.667, 7.1, 5.39], [5.421, 1.825, 5.702], [1.115, 1.322, 7.882], [2.527, 3.818, 11.544], [2.792, 3.655, 7.717], [5.012, 0.698, 8.052], [2.661, 8.774, 8.778], [3.067, 4.83, 5.322], [2.933, 10.489, 14.28], [8.626, 5.834, 9.017], [5.025, 5.709, 17.552], [6.483, 5.772, 19.586], [2.972, 2.203, 23.215], [1.541, 3.127, 17.296], [4.913, 9.702, 19.077], [9.778, 3.662, 15.994], [8.222, 8.6, 22.788], [2.97, 6.014, 21.693], [1.221, 8.601, 22.791], [1.222, 3.35, 22.79], [8.222, 7.127, 21.4], [1.23, 0.644, 17.607], [1.221, 9.852, 21.206], [0.964, 5.633, 17.482], [1.222, 1.879, 21.401], [6.472, 7.455, 23.214], [1.222, 4.602, 21.208], [8.169, 9.913, 19.013], [9.969, 9.894, 23.162], [8.389, 5.902, 17.64], [2.979, 5.672, 19.408], [6.727, 9.2, 10.625], [9.97, 2.203, 23.214], [9.844, 3.304, 18.762], [4.722, 8.6, 22.792], [8.22, 1.878, 21.4], [6.349, 1.866, 17.445], [6.471, 6.014, 21.692], [5.276, 5.512, 14.045], [2.928, 3.091, 19.495], [6.591, 8.57, 19.382], [10.08, 8.024, 16.134], [2.971, 7.454, 23.217], [9.931, 0.541, 19.583], [6.47, 0.765, 21.69], [9.971, 7.453, 23.216], [7.78, 8.984, 17.221], [6.462, 0.623, 19.402], [4.719, 4.6, 21.209], [1.018, 9.795, 19.122], [8.221, 9.851, 21.204], [1.199, 4.444, 15.576], [4.719, 9.85, 21.207], [6.488, 0.751, 15.661], [2.969, 9.895, 23.165], [2.97, 0.765, 21.691], [1.222, 7.128, 21.401], [9.971, 0.765, 21.689], [6.471, 2.204, 23.215], [6.47, 4.646, 23.167], [8.339, 1.067, 17.496], [10.049, 5.74, 19.625], [8.221, 3.35, 22.791], [4.721, 1.878, 21.402], [6.871, 3.612, 16.434], [4.721, 7.127, 21.404], [8.219, 4.601, 21.207], [2.968, 4.645, 23.167], [8.214, 4.516, 19.127], [9.972, 6.014, 21.692], [10.106, 7.087, 17.913], [10.018, 0.825, 15.311], [6.589, 3.27, 19.045], [2.957, 1.747, 18.049], [4.8, 4.432, 19.11], [9.971, 4.643, 23.164], [1.558, 8.096, 18.238], [10.162, 1.977, 17.075], [6.472, 9.896, 23.164], [1.209, 4.369, 19.07], [6.17, 7.426, 14.029], [4.721, 3.35, 22.792], [8.953, 8.229, 11.512], [2.956, 0.21, 19.528], [0.869, 1.256, 13.632], [4.478, 3.07, 17.437], [9.76, 8.59, 19.16], [4.569, 8.24, 17.804], [3.048, 6.846, 17.442], [4.905, 0.839, 14.302], [7.476, 4.205, 13.693], [8.124, 4.806, 15.522], [4.535, 8.408, 14.527], [6.52, 7.222, 17.792], [2.964, 5.385, 15.873], [4.636, 0.618, 17.599], [8.231, 10.18, 15.685], [0.221, 4.49, 11.381], [4.823, 4.473, 15.86], [2.036, 8.04, 15.136], [9.785, 0.082, 12.355], [0.877, 2.97, 9.825]]}, "run_times": ["melt and quench of 2 cells with the learned potential PET-MAD, 64 runs (164 atoms): 2,557 to 7,213 s each on 4 vCPUs (AMD EPYC, Intel Xeon).", "r²SCAN relaxation, 128 runs (164 atoms): 101 to 719 s each on 16 vCPUs (AMD EPYC, Intel Xeon).", "HSE06 single point, 4 runs (164 atoms): 594 to 761 s each on 16 vCPUs (AMD EPYC, Intel Xeon)."]}